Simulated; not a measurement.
{"material": "amorphous Al₂Sr₂O₅ on monolayer WS₂", "family": "amorphous insulators on monolayer channels", "design": {"channel": "WS2", "host": "Sr", "guest": "Al", "share": 0.5, "nitrogen": 0}, "what": "one periodic stack of amorphous Al₂Sr₂O₅ and monolayer WS₂, with two interfaces", "formula": "Al28Sr28W12H8O74S24", "method": "A stack is periodic, with one perfect trigonal prismatic sheet of 12 formula units between the two faces of a film of the insulator. The film was melted and quenched alone by the learned potential PET-MAD, with every mass set to 25 u, and four hydrogens on each face, which extra anions balance (two H₂O in an oxide). Restraints kept it within 21 Å, the anions apart, and each hydrogen on an anion near its face. That potential, with D3's dispersion, laid the sheet on the film and set the stack's height. Then r²SCAN+rVV10 relaxed its atoms for up to about eight steps at Γ, and r²SCAN at one other k-point lined up the sheet and the film's middle by the potentials at their atoms. The insulator's edges are medians over 6 cells of the glass alone, which PET-MAD quenched and r²SCAN relaxed. They are from PBE0 with 1/ε∞ of exact exchange, in one snapshot of PET-MAD's zero-point and 300 K vibrations. The sheet is cut from the 2H crystal, as r²SCAN+rVV10 relaxes that. Its edges are the free sheet's in HSE06, each moved as spin–orbit coupling moves r²SCAN's. The code is our DFT code, but for the crystal, the spin–orbit shifts and the glass's ε∞, which are VASP's.", "check_against_measurements": {"summary": "This method failed its check, against 20 barriers for holes by photoemission on MoS₂ and WS₂ of one or more layers. A change of insulator was 1.31 eV off (root mean square), where 0.5 was allowed and predicting no change gives 1.28. The values were 1.0 eV off, and the worst, one each of TiO₂ and ZnO, 2.5 eV. Three changes of channel on silica were 0.95 eV off, against 0.57. Six conduction edges by internal photoemission were from 0.4 eV too low to 1.4 eV too high. These figures are from before hydrogen was tethered to the anions in the melt. The channel's gap, which the barrier for electrons subtracts, is unchecked, as are the density, the permittivity and the bonds.", "properties": {}}, "caveats": ["The barriers rest on the dipoles of the film's faces, which the potential and the assumed amount of hydrogen set, and the standard errors leave that out. The potential feels no long-range field, and nothing keeps a film unpolarised. So a stack's barriers are for the film's middle, between faces whose own can differ by 2 eV. An insulator that is grown on a sheet may meet it quite differently, and its screening of the sheet's gap isn't included.", "A stack has a gap if r²SCAN gives it over 0.3 eV at its one k-point. The others are averaged in, and the mean is unsound if they are the majority.", "By our own rule, a cell is partly crystallised if its cations' strongest Bragg peak is over half a perfect crystal's. Glassy ones have 0.15 to 0.4 of it, and some lie between.", "The hybrid's gaps of these glasses can miss those of real films by about 2 eV either way. Silica's is 9.9 eV against a measured 8.9 (Afanas'ev and Stesmans, 2000).", "The quick quench leaves defects in some films, such as molecules of water, or silicon with under four anions."], "against_photoemission": "This very pair wasn't compared. In the check's Al₂O₃ on monolayer WS₂, the barrier for holes is 0.32 eV above one group's measured value. This design may miss by another amount.", "this_stack": {"electron_barrier_ev": 3.089, "hole_barrier_ev": 0.964, "r2scan_gap_at_one_k_point_ev": 1.248}, "mean_of_all_stacks": {"electron_barrier_ev": 3.237, "hole_barrier_ev": 0.817, "percent_with_a_gap": 100.0}, "partly_crystallised": false, "strongest_bragg_peak_of_the_cations": 0.185, "closest_pair_across_without_hydrogen": {"atoms": "S–O", "angstrom": 2.84}, "hydrogens_on_no_anion": 0, "oxygens_with_two_or_more_hydrogens": 0, "quench_ps": 14.4, "structure_from_learned_potential": {"lattice_angstrom": [[10.97, 0.0, 0.0], [-5.485, 9.5, 0.0], [0.0, 0.0, 27.422]], "sites_fractional": [["W", 0.1491, 0.675, 0.0581], ["S", 0.8152, 0.3402, 0.0017], ["S", 0.819, 0.3453, 0.1155], ["W", 0.3144, 0.007, 0.0594], ["S", 0.983, 0.6754, 0.0006], ["S", 0.9822, 0.675, 0.115], ["W", 0.1495, 0.1751, 0.058], ["S", 0.8168, 0.8439, 0.0009], ["S", 0.8167, 0.8417, 0.115], ["W", 0.3165, 0.5096, 0.0578], ["S", 0.9823, 0.1748, 0.0012], ["S", 0.9839, 0.176, 0.1153], ["W", 0.4826, 0.8417, 0.0587], ["S", 0.1499, 0.5088, 0.0011], ["S", 0.1506, 0.5094, 0.1153], ["W", 0.4819, 0.343, 0.0585], ["S", 0.1509, 0.0084, 0.0012], ["S", 0.1474, 0.0079, 0.1155], ["W", 0.649, 0.6765, 0.0575], ["S", 0.3163, 0.3423, 0.0011], ["S", 0.3154, 0.3427, 0.1148], ["W", 0.8171, 0.0094, 0.0588], ["S", 0.4826, 0.677, 0.0007], ["S", 0.483, 0.6754, 0.1151], ["W", 0.6514, 0.1762, 0.0606], ["S", 0.3172, 0.8432, 0.0014], ["S", 0.3155, 0.8409, 0.1157], ["W", 0.8168, 0.5093, 0.0576], ["S", 0.4836, 0.1741, 0.005], ["S", 0.4814, 0.1767, 0.116], ["W", 0.983, 0.8415, 0.058], ["S", 0.6486, 0.508, 0.0008], ["S", 0.6493, 0.5105, 0.1136], ["W", 0.984, 0.3426, 0.0583], ["S", 0.65, 0.0106, 0.0034], ["S", 0.65, 0.0079, 0.1162], ["O", 0.4212, 0.8832, 0.4101], ["O", 0.5516, 0.5949, 0.8524], ["Al", 0.1453, 0.2445, 0.8135], ["O", 0.874, 0.3293, 0.3257], ["Sr", 0.8483, 0.0669, 0.4872], ["O", 0.2239, 0.8787, 0.7825], ["O", 0.3616, 0.0978, 0.341], ["O", 0.0175, 0.2302, 0.8549], ["O", 0.468, 0.0221, 0.8428], ["O", 0.069, 0.6171, 0.8229], ["Al", 0.7095, 0.09, 0.2346], ["O", 0.8451, 0.5815, 0.3049], ["Sr", 0.7077, 0.1043, 0.6458], ["O", 0.7136, 0.9605, 0.3492], ["Al", 0.2487, 0.0492, 0.7665], ["Al", 0.9771, 0.3509, 0.2729], ["O", 0.8289, 0.7485, 0.6074], ["O", 0.8923, 0.5003, 0.4017], ["Al", 0.7389, 0.8296, 0.5798], ["O", 0.6304, 0.3419, 0.3564], ["Sr", 0.8471, 0.9954, 0.8781], ["Al", 0.9932, 0.0427, 0.7231], ["O", 0.4092, 0.3731, 0.3124], ["Al", 0.7532, 0.7301, 0.4652], ["O", 0.3637, 0.7453, 0.5161], ["O", 0.319, 0.2812, 0.5798], ["O", 0.2196, 0.6446, 0.7319], ["Sr", 0.753, 0.5006, 0.5809], ["O", 0.0506, 0.1969, 0.7584], ["O", 0.2316, 0.0462, 0.4996], ["O", 0.218, 0.1647, 0.2436], ["Sr", 0.6072, 0.1544, 0.9118], ["O", 0.8066, 0.2952, 0.574], ["Sr", 0.4218, 0.6908, 0.6837], ["O", 0.9624, 0.4832, 0.6462], ["Al", 0.909, 0.5914, 0.2438], ["Al", 0.8138, 0.4428, 0.3436], ["Al", 0.2243, 0.7136, 0.7903], ["O", 0.8986, 0.6219, 0.7189], ["O", 0.7142, 0.927, 0.2358], ["O", 0.8015, 0.0144, 0.5854], ["Al", 0.1957, 0.5836, 0.5044], ["Sr", 0.0204, 0.8218, 0.5421], ["Sr", 0.6567, 0.4012, 0.4455], ["Sr", 0.0851, 0.3746, 0.7003], ["Sr", 0.1318, 0.7701, 0.679], ["Al", 0.6293, 0.89, 0.2931], ["O", 0.63, 0.1764, 0.205], ["O", 0.7766, 0.824, 0.5186], ["O", 0.3986, 0.2884, 0.4166], ["O", 0.2417, 0.634, 0.3607], ["Sr", 0.1751, 0.0648, 0.4101], ["Sr", 0.5674, 0.0887, 0.7524], ["O", 0.0552, 0.056, 0.5657], ["Sr", 0.9497, 0.7434, 0.7952], ["O", 0.6727, 0.4294, 0.6636], ["Sr", 0.0764, 0.3879, 0.3885], ["O", 0.0621, 0.3069, 0.6013], ["Sr", 0.6122, 0.5673, 0.2721], ["O", 0.1484, 0.6713, 0.4575], ["O", 0.5959, 0.3293, 0.5281], ["O", 0.9782, 0.9689, 0.3306], ["Al", 0.4055, 0.7148, 0.5739], ["Sr", 0.4134, 0.2521, 0.6686], ["O", 0.3835, 0.7298, 0.8217], ["Sr", 0.0852, 0.839, 0.3103], ["Al", 0.8721, 0.9849, 0.3741], ["O", 0.8804, 0.6739, 0.4727], ["Al", 0.8291, 0.4518, 0.6923], ["O", 0.3102, 0.4282, 0.664], ["O", 0.5339, 0.0565, 0.5697], ["O", 0.4064, 0.2013, 0.9041], ["O", 0.7399, 0.4754, 0.2164], ["Al", 0.4435, 0.2775, 0.356], ["O", 0.7214, 0.3577, 0.854], ["Al", 0.2674, 0.3244, 0.2709], ["O", 0.0185, 0.5163, 0.2468], ["Al", 0.6557, 0.2088, 0.5362], ["Sr", 0.4012, 0.0944, 0.2514], ["O", 0.3028, 0.5313, 0.5665], ["Sr", 0.4758, 0.3299, 0.8275], ["O", 0.3409, 0.7904, 0.6186], ["Al", 0.5242, 0.8982, 0.8476], ["O", 0.14, 0.3669, 0.2927], ["O", 0.5541, 0.6713, 0.7577], ["Sr", 0.5136, 0.718, 0.3933], ["O", 0.9706, 0.7679, 0.2302], ["O", 0.6114, 0.9338, 0.903], ["Sr", 0.9315, 0.3704, 0.8133], ["Al", 0.9826, 0.4158, 0.5889], ["O", 0.9648, 0.8489, 0.878], ["Al", 0.399, 0.9734, 0.613], ["O", 0.8135, 0.3103, 0.7279], ["Sr", 0.9681, 0.0059, 0.2383], ["O", 0.8476, 0.8839, 0.7477], ["O", 0.2571, 0.8419, 0.2475], ["O", 0.1921, 0.4472, 0.4699], ["O", 0.1117, 0.8063, 0.3949], ["Al", 0.994, 0.6589, 0.4316], ["Al", 0.2571, 0.3893, 0.6036], ["Al", 0.6774, 0.861, 0.757], ["O", 0.1269, 0.9979, 0.7184], ["O", 0.2493, 0.9856, 0.5982], ["O", 0.3002, 0.4175, 0.8054], ["Al", 0.4325, 0.5969, 0.8076], ["O", 0.6721, 0.1499, 0.4781], ["Sr", 0.4086, 0.9678, 0.4887], ["Sr", 0.3758, 0.403, 0.4912], ["O", 0.2019, 0.1156, 0.8191], ["Sr", 0.2801, 0.6345, 0.2729], ["O", 0.6707, 0.95, 0.8082], ["Sr", 0.7245, 0.6705, 0.6862], ["O", 0.9804, 0.1347, 0.4108], ["O", 0.416, 0.1897, 0.754], ["O", 0.6219, 0.9183, 0.7077], ["Al", 0.9751, 0.1131, 0.6059], ["O", 0.0564, 0.553, 0.5473], ["Al", 0.2468, 0.7563, 0.4011], ["Al", 0.2333, 0.1067, 0.5589], ["O", 0.8899, 0.2037, 0.236], ["O", 0.5891, 0.5865, 0.4543], ["O", 0.9597, 0.1029, 0.6688], ["O", 0.3701, 0.4742, 0.229], ["Sr", 0.5945, 0.0946, 0.366], ["O", 0.4676, 0.0581, 0.6683], ["O", 0.524, 0.7128, 0.3042], ["O", 0.5752, 0.0172, 0.282], ["O", 0.5643, 0.7427, 0.6006], ["Sr", 0.2331, 0.964, 0.8781], ["O", 0.7915, 0.8563, 0.4211], ["H", 0.175, 0.8107, 0.2265], ["H", 0.3482, 0.4478, 0.1953], ["H", 0.6891, 0.2777, 0.2026], ["H", 0.733, 0.4926, 0.1824], ["H", 0.5386, 0.6117, 0.886], ["H", 0.7639, 0.4426, 0.8733], ["H", 0.3811, 0.2451, 0.9296], ["H", 0.9267, 0.7809, 0.9041]]}, "structure_after_r2scan": {"lattice_angstrom": [[10.97, 0.0, 0.0], [-5.485, 9.5, 0.0], [0.0, 0.0, 27.422]], "sites_fractional": [["W", 0.231, 0.7615, 0.0605], ["S", 0.898, 0.4275, 0.0036], ["S", 0.8988, 0.4289, 0.1187], ["W", 0.3965, 0.0934, 0.0608], ["S", 0.0646, 0.7616, 0.0033], ["S", 0.0646, 0.7604, 0.1185], ["W", 0.2306, 0.2605, 0.0607], ["S", 0.8985, 0.9286, 0.0035], ["S", 0.8974, 0.9276, 0.1183], ["W", 0.3981, 0.5954, 0.0602], ["S", 0.0652, 0.2621, 0.0035], ["S", 0.0657, 0.2619, 0.1187], ["W", 0.5645, 0.9274, 0.0606], ["S", 0.2304, 0.5944, 0.0033], ["S", 0.2319, 0.5954, 0.118], ["W", 0.5656, 0.4302, 0.0598], ["S", 0.229, 0.0924, 0.0039], ["S", 0.2309, 0.0943, 0.1185], ["W", 0.7304, 0.762, 0.0604], ["S", 0.397, 0.4276, 0.0028], ["S", 0.3989, 0.4284, 0.1169], ["W", 0.8999, 0.0958, 0.061], ["S", 0.5642, 0.7617, 0.0029], ["S", 0.5638, 0.7609, 0.118], ["W", 0.7328, 0.2621, 0.0617], ["S", 0.3981, 0.9283, 0.0029], ["S", 0.3976, 0.9273, 0.118], ["W", 0.8984, 0.5951, 0.0607], ["S", 0.5659, 0.2619, 0.0048], ["S", 0.5633, 0.2627, 0.1169], ["W", 0.0642, 0.9268, 0.0613], ["S", 0.7327, 0.5967, 0.0028], ["S", 0.7319, 0.5968, 0.1173], ["W", 0.0647, 0.4279, 0.061], ["S", 0.733, 0.0953, 0.0044], ["S", 0.7324, 0.0938, 0.1179], ["O", 0.3883, 0.8544, 0.4091], ["O", 0.5397, 0.578, 0.8525], ["Al", 0.135, 0.2293, 0.8134], ["O", 0.8424, 0.3029, 0.3253], ["Sr", 0.8264, 0.0465, 0.4868], ["O", 0.2207, 0.8671, 0.7837], ["O", 0.3323, 0.0728, 0.3429], ["O", 0.0071, 0.2155, 0.8547], ["O", 0.4616, 0.0077, 0.8436], ["O", 0.0596, 0.6042, 0.8224], ["Al", 0.6685, 0.0506, 0.2366], ["O", 0.8068, 0.5489, 0.3034], ["Sr", 0.6937, 0.0865, 0.6447], ["O", 0.6829, 0.9322, 0.3512], ["Al", 0.2393, 0.0338, 0.7659], ["Al", 0.9407, 0.3208, 0.2716], ["O", 0.8158, 0.7294, 0.6066], ["O", 0.8615, 0.48, 0.4009], ["Al", 0.7257, 0.8115, 0.5797], ["O", 0.5999, 0.315, 0.3567], ["Sr", 0.8389, 0.9758, 0.8703], ["Al", 0.9802, 0.0244, 0.7234], ["O", 0.3774, 0.3411, 0.3093], ["Al", 0.73, 0.7054, 0.4671], ["O", 0.3476, 0.7235, 0.5142], ["O", 0.3062, 0.2586, 0.5812], ["O", 0.2079, 0.6283, 0.7316], ["Sr", 0.7399, 0.4812, 0.5773], ["O", 0.0385, 0.1789, 0.7586], ["O", 0.2163, 0.031, 0.4985], ["O", 0.1841, 0.1456, 0.2387], ["Sr", 0.6051, 0.1427, 0.9093], ["O", 0.7939, 0.2724, 0.5709], ["Sr", 0.4094, 0.672, 0.6825], ["O", 0.9493, 0.4627, 0.644], ["Al", 0.8614, 0.551, 0.2414], ["Al", 0.7813, 0.4152, 0.3435], ["Al", 0.2154, 0.6989, 0.7899], ["O", 0.8871, 0.6015, 0.7175], ["O", 0.673, 0.8882, 0.2393], ["O", 0.789, 0.9955, 0.5859], ["Al", 0.1788, 0.5675, 0.5009], ["Sr", 0.0051, 0.8048, 0.5402], ["Sr", 0.6269, 0.3778, 0.4456], ["Sr", 0.0713, 0.3535, 0.6985], ["Sr", 0.1174, 0.7457, 0.6747], ["Al", 0.5892, 0.857, 0.2972], ["O", 0.5833, 0.1235, 0.2013], ["O", 0.7632, 0.8094, 0.5183], ["O", 0.3724, 0.2719, 0.4154], ["O", 0.1735, 0.6196, 0.3535], ["Sr", 0.1496, 0.0446, 0.4092], ["Sr", 0.5554, 0.0699, 0.7512], ["O", 0.0427, 0.0355, 0.5665], ["Sr", 0.948, 0.7348, 0.7912], ["O", 0.6621, 0.4109, 0.6614], ["Sr", 0.0481, 0.3666, 0.386], ["O", 0.0506, 0.2876, 0.6011], ["Sr", 0.578, 0.548, 0.2735], ["O", 0.1224, 0.6528, 0.4571], ["O", 0.5775, 0.3035, 0.5282], ["O", 0.9446, 0.9337, 0.3299], ["Al", 0.3906, 0.6909, 0.5719], ["Sr", 0.4069, 0.2368, 0.667], ["O", 0.3733, 0.7144, 0.8224], ["Sr", 0.035, 0.7815, 0.3127], ["Al", 0.8434, 0.9558, 0.3742], ["O", 0.8494, 0.6404, 0.4766], ["Al", 0.8173, 0.4323, 0.6902], ["O", 0.2981, 0.41, 0.6639], ["O", 0.5207, 0.0328, 0.5691], ["O", 0.4032, 0.1836, 0.9056], ["O", 0.6862, 0.4299, 0.2181], ["Al", 0.415, 0.254, 0.3555], ["O", 0.7126, 0.3435, 0.8517], ["Al", 0.2358, 0.3024, 0.2688], ["O", 0.9755, 0.4813, 0.2431], ["Al", 0.6387, 0.1847, 0.5348], ["Sr", 0.3618, 0.068, 0.2549], ["O", 0.2939, 0.5074, 0.5645], ["Sr", 0.4644, 0.3128, 0.8269], ["O", 0.3251, 0.7658, 0.6169], ["Al", 0.5157, 0.8823, 0.8479], ["O", 0.1059, 0.3409, 0.2912], ["O", 0.5413, 0.6537, 0.7575], ["Sr", 0.4905, 0.6973, 0.3999], ["O", 0.9195, 0.7265, 0.2267], ["O", 0.6083, 0.9218, 0.9028], ["Sr", 0.9242, 0.3576, 0.8105], ["Al", 0.969, 0.3936, 0.5869], ["O", 0.9585, 0.8325, 0.8763], ["Al", 0.3847, 0.9496, 0.6118], ["O", 0.8016, 0.2908, 0.7258], ["Sr", 0.9336, 0.9773, 0.2432], ["O", 0.8347, 0.8666, 0.7485], ["O", 0.2116, 0.8172, 0.2459], ["O", 0.1824, 0.4399, 0.4636], ["O", 0.0756, 0.7903, 0.3989], ["Al", 0.9632, 0.6346, 0.4332], ["Al", 0.246, 0.3692, 0.6035], ["Al", 0.6637, 0.8422, 0.7557], ["O", 0.1103, 0.9742, 0.7203], ["O", 0.2345, 0.9592, 0.5956], ["O", 0.2886, 0.4014, 0.8059], ["Al", 0.4209, 0.5805, 0.8075], ["O", 0.6481, 0.123, 0.4761], ["Sr", 0.3865, 0.9462, 0.4882], ["Sr", 0.3473, 0.3766, 0.491], ["O", 0.1941, 0.1017, 0.819], ["Sr", 0.2436, 0.6143, 0.2719], ["O", 0.6574, 0.9326, 0.8067], ["Sr", 0.7126, 0.6502, 0.6848], ["O", 0.9521, 0.1091, 0.4094], ["O", 0.4063, 0.1742, 0.7532], ["O", 0.6104, 0.9, 0.7062], ["Al", 0.9629, 0.0939, 0.6059], ["O", 0.0444, 0.5303, 0.5456], ["Al", 0.2115, 0.7392, 0.3996], ["Al", 0.2202, 0.086, 0.5588], ["O", 0.8485, 0.1686, 0.2369], ["O", 0.5635, 0.5642, 0.4583], ["O", 0.9496, 0.0852, 0.6689], ["O", 0.3386, 0.4586, 0.2297], ["Sr", 0.5656, 0.0699, 0.3682], ["O", 0.4502, 0.0343, 0.6675], ["O", 0.4799, 0.6813, 0.31], ["O", 0.5378, 0.9856, 0.2844], ["O", 0.5505, 0.7239, 0.5996], ["Sr", 0.2266, 0.9477, 0.8757], ["O", 0.7665, 0.8252, 0.4206], ["H", 0.1289, 0.7864, 0.2253], ["H", 0.3217, 0.4346, 0.1958], ["H", 0.6406, 0.2256, 0.2012], ["H", 0.6703, 0.441, 0.1844], ["H", 0.5263, 0.5941, 0.8861], ["H", 0.7609, 0.4329, 0.8684], ["H", 0.3781, 0.2319, 0.9292], ["H", 0.9167, 0.7594, 0.9005]]}, "definitions": "The barrier for holes is the channel's valence edge less the insulator's, and that for electrons is the insulator's conduction edge less the channel's. By our own rule, the glass's valence edge passes over one filled level for every 20 anions, which in oxides usually puts it 0.2 to 0.7 eV under the highest, and with nitrogen can put it further. Its conduction edge passes over up to as many empty levels that are spread over fewer than ten atoms.", "run_times": ["r²SCAN and HSE06 on the channel in our DFT code, 2 runs (3 to 12 atoms): 22 to 28 s each on 16 vCPUs (AMD EPYC, Intel Xeon).", "melt, quench and vibrations of the glass with PET-MAD, 6 runs (108 atoms): 1,453 to 2,055 s each on 4 vCPUs (AMD EPYC).", "r²SCAN relaxation of the glass in our DFT code, 6 runs (108 atoms): 130 to 742 s each on 16 vCPUs (AMD EPYC).", "levels of the glass in our DFT code, once with HSE06 and twice with dielectric-dependent PBE0, 6 runs (108 atoms): 203 to 327 s each on 16 vCPUs (AMD EPYC).", "melt and quench of the film with PET-MAD, 16 runs (138 atoms): 808 to 5,448 s each on 4 vCPUs (AMD EPYC, Intel Xeon).", "relaxation of the sheet on the film with PET-MAD and D3, 16 runs (174 atoms): 375 to 2,332 s each on 4 vCPUs (AMD EPYC).", "r²SCAN+rVV10 relaxation of the stack in our DFT code, 16 runs (174 atoms): 80 to 173 s each on 16 vCPUs (AMD EPYC)."]}